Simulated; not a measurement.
{"formula": "U5O12Cl", "space_group": "Pmma", "property": "magnetic ground state among collinear orders", "method": {"name": "r²SCAN+U (U = 1 eV on uranium)", "program": "dft", "known_error": "On oxides and halides of Ce and uranium we have tested it on only two measured magnets, which are too few to give its error."}, "notes": ["The moments are spins alone, and a site's is that within a sphere whose radius is about 0.4 of its atom's shortest bond.", "A label such as U1 counts that element's sites, in the structure's order.", "The values with spin–orbit coupling rest on a further run, with no atom moved and the spins started along c. All the others leave it out. A small change in an actinide's spin doesn't show that the coupling matters little.", "The moments on uranium are the spins alone, without the orbital moment, which opposes the spin and is usually as large or larger. The real moments on uranium, and their order, may be quite different, or they may vanish.", "In our tests on UO₂, CeO₂ and CeF₃, the gap in r²SCAN+U was about 1 to 3 eV too narrow (against the measured gaps in Chen and Kaltsoyannis, J. Phys. Chem. C 126, 11426, 2022; Lukens et al., Chemical Science, 2023; and Itoh et al., Journal of Luminescence, 2009).", "With spin–orbit coupling a gap in r²SCAN+U is usually too narrow, so it needn't be nearer the real one than the gap without."], "caution": "Some of these results are doubtful; see the notes after them.", "values": {"magnetic_order": "antiferromagnetic", "kind_of_order_is_decided_in_this_method": true, "net_moment_μB_per_formula_unit": 0.0, "site_moments_μB": {"U1": [0.89, -0.89], "U2": [0.88, -0.88], "U3": [0.9, -0.9]}, "with_spin_orbit": {"sizes_of_spin_moments_μB": {"U": 0.82}}, "without_it_on_the_same_k_points": {"sizes_of_spin_moments_μB": {"U": 0.89}}, "list_of_orders": [{"order": "the ground state's order (spins opposed in all of the U2–U3 pairs at 3.59 Å, half of the U1–U2 pairs at 3.59 Å, all of the U3–U3 pairs at 4.11 Å, all of the U1–U1 pairs at 4.14 Å and all of the U2–U2 pairs at 4.14 Å)", "energy_meV_per_magnetic_atom": -12.7}, {"order": "spins opposed in all of the U2–U3 pairs at 3.59 Å, none of the U1–U2 pairs at 3.59 Å, none of the U3–U3 pairs at 4.11 Å, all of the U1–U1 pairs at 4.14 Å and all of the U2–U2 pairs at 4.14 Å", "energy_meV_per_magnetic_atom": -12.3}, {"order": "spins opposed in none of the U2–U3 pairs at 3.59 Å, half of the U1–U2 pairs at 3.59 Å, all of the U3–U3 pairs at 4.11 Å, all of the U1–U1 pairs at 4.14 Å and all of the U2–U2 pairs at 4.14 Å", "energy_meV_per_magnetic_atom": -11.8}, {"order": "parallel spins", "energy_meV_per_magnetic_atom": 0}]}, "structure": {"cell": {"a": 19.702, "b": 4.14, "c": 7.156}, "sites": [["U", "2e", 0.25, 0, 0.2513], ["U", "4i", 0.0702, 0, 0.3356], ["U", "4i", 0.1458, 0, 0.7922], ["O", "2e", 0.25, 0, 0.8658], ["O", "2f", 0.25, 0.5, 0.2482], ["O", "4i", 0.0485, 0, 0.6278], ["O", "4i", 0.1479, 0, 0.1092], ["O", "4i", 0.1719, 0, 0.4799], ["O", "4j", 0.0701, 0.5, 0.3326], ["O", "4j", 0.1441, 0.5, 0.7912], ["Cl", "2a", 0, 0, 0]], "relaxed_in": "r²SCAN+U (U = 1 eV on uranium)", "starting_structure": "a calculated one from the Materials Project"}, "ground_state": {"method": "r²SCAN+U", "program": "dft", "energy_above_hull_meV_per_atom": 0}, "notes_on_the_results": {"notes": ["By their coarse meshes of k-points, the list's energies can be several meV off.", "Spins are opposed in all of the U2–U3 pairs at 3.59 Å and in half of the U1–U2 pairs at 3.59 Å. The pairs that O or Cl bridges at over 140° are U–O–U at 4.11 to 4.38 Å (142 to 179°), 7/10 opposed; and U–Cl–U at 5.54 Å (180°), all opposed.", "This is the lowest state found from 65 collinear starts. The list's distances and energies, per U, are from rougher runs with fewer k-points, on the structure relaxed from parallel spins. With the full k-points, and relaxed only where that promised a gain, this state lies 12.8 meV per U below parallel spins. Relaxing this order promised next to no gain, so its structure is the one to which the parallel start relaxed. The list leaves out further states, from −11.8 up.", "The electrons with a U may settle in several states, and this is the lowest that a search found in this cell.", "The ground state's band edges weren't searched for again with spin–orbit coupling, so its gap with that may be too wide."]}}